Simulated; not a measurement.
{"material": "amorphous Si₁₈Sb₁₆Te₅₂.₁Se₁₃.₉", "family": "chalcogenide glasses", "design": {"Ge": 0, "As": 0, "Sb": 16, "Si": 18, "Ga": 0, "chalcogens": {"Te": 79, "Se": 21}}, "nominal_atomic_percent": {"Si": 18, "Sb": 16, "Te": 52.14, "Se": 13.86}, "method": "One small cell of this glass, which a learned potential quenched from the melt. r²SCAN-D3 in the DFT code relaxed the atoms without spin, in a cell whose volume the potential had set, and HSE06 was run on the result. A gap lies between a cell's highest filled and lowest empty levels at Γ. The gap without tail states leaves about four orbitals per hundred atoms out of each band. The formation energy is from the elements' crystals, with no correction. The quench is many orders of magnitude faster than any real melt's, and the glass has no hydrogen or pores, so a deposited film may be denser or lighter. This composition may crystallise or unmix when it is really melted. In tests r²SCAN-D3 lowered the potential's resting cells by 20 to 75 meV/atom, so the potential's structures are approximate. No glass with Sb and without Ge was compared with measurements. In such selenides this potential has given Sb four Se at 2.72 Å, where measured Ge–Ga–Sb–Se glasses have three at 2.58 Å, so this network may be its artefact.", "check_against_measurements": "None of these values has been checked against measurements.", "atoms_in_the_cell": {"Sb": 12, "Se": 11, "Si": 14, "Te": 41}, "shows_crystalline_order": false, "formation_energy_ev_per_atom": -0.068, "r2scan_gap_ev": 0.303, "r2scan_gap_without_tail_states_ev": 1.35, "hse06_gap_ev": 0.478, "hse06_gap_without_tail_states_ev": 1.714, "relaxation": {"converged": true, "steps": 20, "energy_change_ev": -2.846, "largest_force_left_ev_per_angstrom": 0.048}, "structure_from_the_learned_potential": {"cubic_cell_side_angstrom": 14.068, "positions_angstrom": {"Sb": [[14.062, 3.99, 12.934], [0.688, 9.199, 3.922], [7.274, 5.182, 12.706], [6.171, 13.576, 6.891], [8.324, 10.516, 8.553], [3.07, 13.056, 0.325], [4.554, 2.957, 10.939], [9.463, 1.029, 0.262], [9.081, 3.853, 9.194], [11.946, 9.719, 6.661], [6.279, 1.693, 3.102], [11.588, 7.237, 2.894]], "Se": [[7.319, 10.325, 6.135], [4.08, 3.248, 13.604], [5.932, 12.246, 3.082], [13.464, 0.434, 13.897], [13.354, 3.429, 7.238], [10.551, 3.202, 4.702], [0.224, 1.599, 4.102], [3.946, 8.393, 5.964], [8.562, 9.642, 2.565], [1.558, 7.209, 8.637], [2.146, 5.352, 1.96]], "Si": [[8.162, 8.992, 0.399], [1.035, 2.625, 5.955], [2.452, 4.801, 13.816], [3.448, 3.988, 3.311], [0.482, 9.197, 9.163], [5.311, 9.841, 7.098], [9.59, 4.931, 5.864], [0.59, 12.568, 13.606], [1.254, 12.487, 11.374], [11.632, 2.147, 6.429], [1.373, 6.216, 10.686], [7.824, 11.704, 1.864], [4.332, 10.621, 2.632], [12.285, 0.441, 11.905]], "Te": [[0.481, 8.347, 1.173], [11.585, 2.809, 11.485], [4.878, 8.31, 3.535], [10.03, 1.343, 8.183], [12.236, 10.469, 3.832], [2.167, 0.91, 7.464], [7.444, 2.22, 11.222], [3.457, 1.471, 3.143], [7.414, 4.15, 6.908], [4.747, 1.938, 7.565], [10.161, 13.206, 12.191], [9.1, 6.798, 4.271], [1.453, 3.695, 10.391], [12.154, 8.938, 9.768], [6.646, 1.043, 0.356], [9.233, 6.692, 11.389], [10.713, 12.161, 7.208], [7.452, 11.221, 13.463], [10.332, 8.128, 13.505], [13.597, 13.588, 9.917], [11.951, 4.685, 1.471], [5.94, 8.988, 9.366], [7.233, 12.98, 9.41], [3.81, 10.354, 0.148], [2.527, 4.645, 5.574], [13.236, 6.537, 11.857], [3.044, 6.916, 12.495], [6.253, 7.371, 0.32], [9.684, 13.309, 2.453], [13.214, 10.624, 0.201], [3.917, 11.929, 7.333], [2.262, 11.776, 3.494], [9.319, 4.133, 1.126], [10.866, 5.808, 7.815], [1.941, 10.07, 11.035], [13.318, 6.759, 5.029], [12.607, 0.024, 5.469], [5.506, 5.564, 10.416], [3.471, 13.688, 11.605], [0.536, 10.671, 7.129], [5.895, 4.493, 2.984]]}}, "structure_relaxed_by_dft": {"cubic_cell_side_angstrom": 14.068, "positions_angstrom": {"Sb": [[13.658, 3.868, 13.038], [0.914, 9.184, 3.855], [7.353, 5.1, 13.105], [6.405, 13.414, 7.053], [8.162, 10.298, 9.098], [2.843, 13.052, 0.399], [3.926, 2.719, 11.207], [9.49, 0.973, 0.1], [9.809, 3.965, 9.038], [11.619, 9.917, 6.701], [6.389, 1.924, 2.874], [11.894, 7.289, 2.594]], "Se": [[7.507, 10.093, 6.559], [3.404, 2.923, 13.771], [5.845, 12.489, 3.317], [13.478, 0.337, 13.794], [13.461, 3.018, 7.413], [10.697, 3.249, 4.654], [0.449, 1.822, 4.047], [4.124, 8.263, 6.126], [8.534, 9.935, 2.55], [1.236, 7.185, 8.751], [1.923, 5.202, 2.136]], "Si": [[7.91, 9.317, 0.42], [1.186, 2.556, 6.012], [2.008, 4.723, 13.925], [3.464, 4.008, 3.422], [0.16, 9.215, 9.214], [5.361, 9.785, 7.315], [10.042, 5.227, 5.595], [0.48, 12.39, 13.521], [1.121, 12.406, 11.291], [11.727, 2.0, 6.301], [1.137, 6.092, 10.755], [7.754, 12.031, 2.088], [4.335, 10.769, 2.83], [12.1, 0.085, 11.933]], "Te": [[0.8, 8.553, 0.997], [10.992, 2.328, 11.775], [5.039, 8.447, 3.699], [10.032, 1.275, 8.015], [12.308, 10.076, 3.705], [2.405, 0.998, 7.638], [7.64, 3.188, 10.722], [3.602, 1.509, 3.209], [8.076, 5.189, 7.142], [5.026, 1.828, 7.475], [10.349, 12.383, 12.422], [9.342, 6.702, 3.696], [1.494, 3.666, 10.105], [11.855, 9.312, 9.853], [6.666, 1.35, 0.047], [9.026, 6.758, 11.56], [10.397, 12.451, 6.324], [7.201, 11.717, 13.663], [10.037, 8.399, 13.504], [13.425, 13.492, 9.866], [12.294, 4.18, 1.515], [5.696, 9.033, 9.708], [7.493, 12.99, 9.628], [4.108, 10.494, 0.279], [2.682, 4.62, 5.759], [12.917, 6.273, 11.759], [2.984, 6.676, 12.464], [6.096, 7.643, 0.403], [9.523, 13.642, 2.703], [13.05, 10.414, 14.054], [4.051, 11.916, 7.17], [2.154, 11.812, 3.524], [9.593, 3.742, 1.099], [11.903, 6.393, 6.836], [1.985, 10.153, 10.643], [13.547, 6.148, 4.649], [12.585, 13.992, 5.163], [5.379, 5.25, 10.904], [3.407, 13.488, 11.636], [0.305, 10.473, 7.019], [5.841, 4.708, 3.0]]}}, "run_times": ["a learned potential's quench at 0.5 K/ps in LAMMPS, 4 melts to a run, 4 runs (399 to 401 atoms): 5,086 to 7,477 s each on 4 vCPUs (AMD EPYC).", "a learned potential's quench of 6 small cells in LAMMPS (78 atoms): 278 s on 4 vCPUs (AMD EPYC).", "r²SCAN-D3 relaxation, 6 runs (77 to 83 atoms): 181 to 471 s each on 16 vCPUs (AMD EPYC, Intel Xeon).", "r²SCAN-D3 single point, 6 runs (77 to 83 atoms): 10 to 14 s each on 16 vCPUs (AMD EPYC, Intel Xeon).", "HSE06 single point, 6 runs (77 to 83 atoms): 31 to 53 s each on 16 vCPUs (AMD EPYC, Intel Xeon)."]}